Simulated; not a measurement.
{"formula": "Y3Rh2Ir7", "space_group": "R-3m", "property": "band gap", "method": {"name": "HSE06, without phonons or spin–orbit coupling", "program": "dft", "known_error": "In our tests HSE06 closed several narrow gaps, of up to 0.3 eV, and an optical one of 0.75 eV. A zero can also be false where the real crystal has a lower symmetry."}, "values": {"band_gap_eV": 0.0, "band_gap_with_spin_orbit_eV": null}, "structure": {"cell": {"a": 5.259, "c": 26.166}, "sites": [["Y", "3a", 0, 0, 0], ["Y", "6c", 0, 0, 0.1393], ["Rh", "6c", 0, 0, 0.3328], ["Ir", "3b", 0, 0, 0.5], ["Ir", "18h", 0.167, 0.833, 0.2513]], "relaxed_in": "r²SCAN", "starting_structure": "a guess, made by putting other elements into another crystal's structure, and relaxing or resizing it with learned potentials"}, "ground_state": {"method": "r²SCAN", "program": "dft", "energy_above_hull_meV_per_atom": 0, "band_gap_eV": 0.0, "band_gap_with_spin_orbit_eV": 0.0, "magnetic_order": "none"}, "notes_on_the_results": {"notes": ["HSE06 with spin–orbit coupling wasn't run, since so plain a metal would have no gap with it either."]}, "run_times": {"this_property": ["HSE06 single point with band energies (12 atoms, 75 k-points, bands at 8 k-points): 38 s on 16 vCPUs (AMD EPYC)."]}}